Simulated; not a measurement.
{"formula": "Mg8Pt2Si", "space_group": "Immm", "property": "electric field gradients and quadrupole couplings", "method": {"name": "r²SCAN", "program": "dft", "known_error": "These runs use's own PAW data, which differ from the ground state's."}, "notes": ["The gradients are for atoms at rest. Vzz is the tensor's principal value of largest size. A coupling is the size of eQVzz/h, for the isotope's tabulated quadrupole moment Q (Stone, IAEA, INDC(NDS)-0833, 2021). A site's number counts its element's sites in the structure's order.", "Spin–orbit coupling is left out, which can move the gradients at and beside Pt. In our tests it moved some heavy elements' by next to nothing, and Bi's in Bi₂Se₃ by over half.", "We haven't compared a gradient at Pt with measurement, so the known error doesn't cover it."], "caution": "Some of these results are doubtful; see the notes after them.", "values": {"sites": {"Mg1": {"Vzz_1e21_V_per_m2": -1.98, "asymmetry": 0.63, "isotope": "25Mg", "quadrupole_coupling_size_MHz": 9.55, "highest_NQR_line_MHz": 2.69}, "Mg2": {"Vzz_1e21_V_per_m2": -0.14, "asymmetry": 0.43, "isotope": "25Mg", "quadrupole_coupling_size_MHz": 0.652, "highest_NQR_line_MHz": 0.189}, "Mg3": {"Vzz_1e21_V_per_m2": 0.91, "asymmetry": 0.49, "isotope": "25Mg", "quadrupole_coupling_size_MHz": 4.4, "highest_NQR_line_MHz": 1.26}, "Pt": {"Vzz_1e21_V_per_m2": -8.52, "asymmetry": 0.24, "Vzz_axis": "along c"}, "Si": {"Vzz_1e21_V_per_m2": -2.16, "asymmetry": 0.79}}}, "structure": {"cell": {"a": 4.462, "b": 6.635, "c": 13.697}, "sites": [["Mg", "4g", 0, 0.2898, 0], ["Mg", "4i", 0, 0, 0.1695], ["Mg", "8l", 0, 0.2281, 0.3429], ["Pt", "4j", 0.5, 0, 0.3207], ["Si", "2b", 0, 0.5, 0.5]], "relaxed_in": "r²SCAN", "starting_structure": "a calculated one from the Alexandria database"}, "ground_state": {"method": "r²SCAN", "program": "dft", "energy_above_hull_meV_per_atom": 65, "magnetic_order": "none"}, "notes_on_the_results": {"notes": ["By Löwdin's projections in the DFT code, Pt's d orbitals hold 9.49 electrons, and dxy + dx²−y² − (dxz + dyz)/2 − dz² is 0.00, with z along the axis of Vzz. These counts move charge from anions to cations, so they compare only between sites with like neighbours, and to about 0.03 electron. A positive imbalance makes Vzz more positive, but uneven p orbitals, which aren't counted, often outweigh it.", "The gradient at Pt is what is left of large parts that cancel.", "At Mg1, Mg2, Mg3 and Si, a coarser mesh of k-points may change the gradient by up to a quarter, or by 0.04 × 10²¹ V/m² where it is small."]}, "run_times": {"this_property": ["r²SCAN single point with electric field gradients (11 atoms, 960 k-points): 50 s on 4 vCPUs (Intel Xeon).", "r²SCAN single point with electric field gradients on a coarser k-mesh as a check (11 atoms, 480 k-points): 26 s on 4 vCPUs (Intel Xeon).", "r²SCAN single point (11 atoms, 480 k-points): 43 s on 4 vCPUs (Intel Xeon).", "Together these used 7.9 vCPU-minutes."]}}